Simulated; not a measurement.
{"formula": "Be3Al2Si6O18", "space_group": "P6/mcc", "property": "dielectric response", "method": {"name": "r²SCAN perturbation theory, at 0 K", "program": "dft", "known_error": "In our tests against measurements, in r²SCAN, electronic permittivities of main-group and closed-shell compounds were typically 4% too high (65 crystals), and static ones under 20 were 4% off (85, mostly measured at room temperature)."}, "notes": ["The indices and the reflectance, at normal incidence, hold well below the gap and above the vibrations, and the polarisability is by Clausius and Mossotti's relation. A single permittivity is a mean over directions, and the single index and the reflectance follow from the mean electronic permittivity. The principal indices are listed lowest first, and the birefringence is their spread.", "Tensors have x along a and y in the plane of a and b, and a Born tensor is that of the atom at its site's listed position, with a row for each direction of the field. An element's sites are numbered in the structure's order.", "The listed frequencies are harmonic, at Γ and transverse, with each degenerate set given once. Stability away from Γ wasn't calculated.", "The remaining notes are on the crystal's structure and ground state.", "The gap in r²SCAN is typically 20 to 30% too narrow, by our tests."], "values": {"static_permittivity": 5.26, "electronic_permittivity": 2.42, "ionic_permittivity": 2.84, "refractive_index": 1.56, "principal_refractive_indices": [1.555, 1.556, 1.556], "birefringence": 0.002, "reflectance_below_the_gap": 0.047, "electronic_polarisability_Å3_per_formula_unit": 26.0, "static_permittivity_tensor": [[5.18, 0, 0], [0, 5.18, 0], [0, 0, 5.41]], "electronic_permittivity_tensor": [[2.42, 0, 0], [0, 2.42, 0], [0, 0, 2.42]], "born_charges_e": [{"site": "Be", "mean": 1.89, "tensor": [[1.3, 0, 0], [0, 2.22, 0], [0, 0, 2.14]]}, {"site": "Al", "mean": 3.03, "tensor": [[3.04, 0, 0], [0, 3.04, 0], [0, 0, 3.0]]}, {"site": "Si", "mean": 3.36, "tensor": [[3.92, 0.16, 0], [0.16, 3.06, 0], [0, 0, 3.11]]}, {"site": "O1", "mean": -1.78, "tensor": [[-2.2, -1.07, 0], [-1.09, -2.08, 0], [0, 0, -1.05]]}, {"site": "O2", "mean": -1.77, "tensor": [[-1.74, -0.18, 0.19], [-0.12, -1.5, -0.5], [0.21, -0.54, -2.06]]}], "infrared_active_frequencies_cm-1": [187, 207, 257, 310, 347, 363, 379, 388, 423, 485, 513, 539, 591, 653, 682, 740, 814, 921, 962, 1020, 1195, 1204], "permittivity_that_each_adds": [0.0, 0.06, 0.1, 0.0, 0.02, 0.23, 0.06, 0.01, 0.27, 0.66, 0.31, 0.01, 0.06, 0.02, 0.12, 0.15, 0.14, 0.26, 0.16, 0.01, 0.0, 0.16], "other_optical_frequencies_cm-1": [131, 141, 145, 146, 147, 169, 184, 188, 194, 195, 219, 220, 222, 224, 228, 230, 256, 262, 272, 279, 289, 296, 299, 300, 302, 307, 316, 322, 322, 337, 347, 356, 383, 392, 396, 418, 422, 425, 433, 435, 442, 450, 456, 458, 467, 493, 510, 512, 512, 524, 531, 543, 562, 563, 583, 585, 596, 606, 625, 641, 652, 672, 682, 684, 696, 746, 747, 771, 780, 794, 798, 814, 882, 883, 915, 919, 919, 923, 1004, 1010, 1018, 1021, 1051, 1067, 1077, 1133, 1151, 1151, 1230, 1234, 1252, 1258], "highest_polar_longitudinal_frequency_cm-1": 1296}, "measured": ["The measured refractive index is 1.563, for light polarised in the basal plane, for sodium light, by refractometry, on a single crystal (Flanigen et al., American Mineralogist, 1967).", "The measured birefringence is 0.003, for sodium light, by refractometry, on a single crystal (Flanigen et al., American Mineralogist, 1967).", "An index that is measured with visible or near-infrared light lies above its long-wavelength limit, and the more so the nearer the light is to the gap.", "Measured: refractive index 1.58 (beryl, single crystal, at 589 nm).", "Measured: refractive index 1.58 (beryl, single crystal, natural gem).", "Measured: refractive index 1.57 (beryl, at 589 nm, single value listed).", "Measured: size of the birefringence 0.006 (beryl, at 589 nm, uniaxial negative).", "Measured: static permittivity 6.75 (beryl)."], "structure": {"cell": {"a": 9.215, "c": 9.212}, "sites": [["Be", "6f", 0.5, 0, 0.25], ["Al", "4c", "1/3", "2/3", 0.25], ["Si", "12l", 0.1157, 0.3881, 0], ["O", "12l", 0.0738, 0.7633, 0], ["O", "24m", 0.1453, 0.4991, 0.1454]], "relaxed_in": "r²SCAN", "starting_structure": "a measured one from the Crystallography Open Database"}, "ground_state": {"method": "r²SCAN", "program": "dft", "energy_above_hull_meV_per_atom": 0, "magnetic_order": "none"}, "notes_on_the_results": {"notes": ["Of the 2.84 that the ions add to the mean permittivity, 0.66 comes from the vibration at 485 cm⁻¹ (kinetic energy 64% O, 18% Si and 16% Al), 0.31 from that at 513 cm⁻¹ (67% O, 18% Al and 12% Si) and 0.27 from that at 423 cm⁻¹ (69% O, 18% Be and 11% Si). The lowest vibration that adds 0.1 or more is at 363 cm⁻¹ (71% Al and 22% O), and adds 0.23. The polar vibrations' mean frequency, weighted by what each adds and taken over inverse squares, is 502 cm⁻¹. That leaves out those under 257 cm⁻¹, which together add only 0.06.", "The lowest optical vibration's kinetic energy is 81% O and 10% Al, and the highest one's 80% O and 16% Si.", "The structure's symmetry forbids piezoelectricity."]}, "run_times": {"this_property": ["r²SCAN DFPT Γ-point phonons, permittivity and Born charges with their ground state (58 atoms, 3×3×3 k-mesh, further k-points of its own for the field's response): 3.9 min on 16 vCPUs (Intel Xeon)."]}}